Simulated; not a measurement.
{"formula": "Co2ZrGa", "space_group": "Fm-3m", "property": "optical response and colour of a metal", "method": {"name": "r²SCAN", "program": "dft", "known_error": "In our tests on 21 metals, its reflectance near 633 nm missed the measured one by 4 percentage points in the median, but by 19 to 28 in copper, TiN and AuAl₂, and in an earlier test by 38 in VN."}, "notes": ["The spectrum is that of independent particles, without local fields or spin–orbit coupling. The free electrons' damping isn't calculated, but taken as 0.1 eV. The transitions between bands are smeared by 0.1 eV, and their lifetimes, which would smooth peaks and dips, are left out.", "A reflectance is a flat surface's at normal incidence, and the colour is that of its mirror reflection in daylight. They and ε are means over polarisations. The film is free-standing and has that mean ε, and the sunlight is AM1.5G. The sphere is far smaller than the wavelength, and a value for a range is a mean over photon energy. The dip is the lowest clear local minimum from 390 to 750 nm, and its place is only rough.", "These are the figures of the magnetic order that is given, and can change much with that order. The plasma energy and colour can be far off if the moments are false. Its magnetic order, with its orbitals, has less symmetry than the structure, and so adds to any difference between polarisations. Domains, or warmth, would average that part out.", "The lowest plasmon is taken as the first energy at which ε₁ rises through zero with an ε₂ under 2, or under 5 if that zero is sharp. The strongest peak of energy loss can lie far higher. Over 8 eV ε₁ often grazes zero, so the plasmon can be many eV wide, and another zero could have counted. Its energy hasn't been tested against measurement.", "The remaining notes are on the crystal's structure and ground state.", "r²SCAN can give a metal moments that are too large, or that the real one lacks, and can choose the wrong order."], "caution": "The crystal's structure or ground state is in some doubt; see the notes after the results.", "values": {"unscreened_plasma_energy_of_free_electrons_eV": 3.85, "polarisation_of_plasmon_and_onset": "in the direction in which the crystal conducts best", "lowest_plasmon_eV": 15.83, "interband_onset_eV": null, "reflectance_percent": {"450 nm": 51, "550 nm": 45, "633 nm": 45, "650 nm": 46}, "permittivity_at_633_nm": {"ε1": 11, "ε2": 17}, "dip_in_reflectance": {"wavelength_nm": 610, "reflectance_percent": 44}, "interband_ε2": {"0.5 eV": 16, "0.75 eV": 13, "1 eV": 14, "1.25 eV": 15, "1.5 eV": 17, "2 eV": 17, "3 eV": 19, "5 eV": 10}, "colour_CIELAB": {"L*": 74, "a*": 1, "b*": -5, "C*": 5}, "sunlight_absorbed_by_an_opaque_piece_percent": 50, "daylight_through_a_10_nm_film_percent": 24, "width_of_hyperbolic_range_eV": null, "absorption_of_a_small_sphere_in_water_um2_per_um3": {"400 to 700 nm": 9.6, "700 to 1350 nm": 5.0}, "mean_interband_ε2_from_800_to_2500_nm": 15}, "structure": {"cell": {"a": 6.067}, "sites": [["Co", "8c", 0.25, 0.25, 0.25], ["Zr", "4a", 0, 0, 0], ["Ga", "4b", 0.5, 0.5, 0.5]], "relaxed_in": "r²SCAN", "starting_structure": "a calculated one from the Materials Project"}, "ground_state": {"method": "r²SCAN", "program": "dft", "energy_above_hull_meV_per_atom": 0, "magnetic_order": "antiferromagnetic"}, "notes_on_the_results": {"notes": ["The free electrons' plasma energy is 3.85 eV (4.6 along a, 4.6 along b and 1.1 along c). The plasmon is given for light polarised in the direction in which the crystal conducts best. That polarisation's ε₁ first rises through zero at 1.01 eV, but with an ε₂ of 18 that is too damped to count as a plasmon. The lowest zero that is sharp, or has little loss, is the plasmon at 15.83 eV.", "Up to 8 eV, the mean ε₂ of the transitions between bands has local peaks of 23 at 2.7 eV and 19 at 4.3 eV. For light polarised in the direction in which the crystal conducts best, the ε₂ of the transitions between bands is already over 1 at 0.3 eV, the lowest energy that is looked at, so no onset is given. A clear window, in which it stays under 1 just above the plasmon, is looked for only where the plasmon lies under 5 eV.", "At 633 nm, by axis, ε is 6.8 + 13i along a, 6.8 + 13i along b and 19 + 25i along c. Depending on the polarisation, the reflectance runs from 42 to 53%, a contrast of 11 points.", "The absorption of a small sphere of it in water has no strong, clear peak between 0.5 and 5 eV, but rises to 51 μm² per μm³ by 5 eV. The sphere's plasmon needs ε₁ near −3.5 and a small ε₂.", "From 0.3 eV, the lowest energy that is looked at, to 0.67 eV the crystal is hyperbolic: ε₁ is negative for one polarisation and positive for another, and in both larger in size than ε₂. The loss matters least at 0.42 eV, where ε is −84 + 46i along a and 24 + 13i along c. Its upper end is set by the negative ε₁, and just beyond it ε is −21 + 22i along a.", "The order of its spins splits polarisations that the structure makes alike, so its contrast between polarisations and any hyperbolic range may owe something to that order, and aren't given as values.", "The remaining notes are on the crystal's structure and ground state.", "In its magnetic order, a distortion strains the crystal by up to 2.3%, which is averaged out in the structure that is given."]}, "run_times": {"this_property": ["r²SCAN single point with independent-particle optics (8 atoms, 768 k-points, 384-point k-mesh for the optics, 126 bands, k·p interpolation between the k-points, spin-polarised): 3.1 min on 4 vCPUs (AMD EPYC)."]}}